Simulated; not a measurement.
{"formula": "PbTe", "space_group": "Cmcm", "property": "spin–orbit splittings at the band edges", "method": {"name": "r²SCAN with spin–orbit coupling", "program": "dft", "known_error": "In our tests on 11 semiconductors with no atom heavier than tellurium, r²SCAN's split-off energies were typically 5% under the measured ones (in Carrier and Wei, arXiv:cond-mat/0403409), while its gaps are usually too narrow, and its spin splittings have had only one test against measurement (Sakano et al., arXiv:1205.3005)."}, "notes": ["The bands, and so the gap, were made self-consistent with spin–orbit coupling, with no atom moved.", "The crystal has an inversion, which with time reversal keeps every level twofold, so no band's spins are split.", "Coordinates of k are in the reciprocal axes of the conventional cell.", "The remaining notes are on the crystal's structure and ground state.", "The ground state's two gaps alone don't show whether spin–orbit coupling has inverted the bands.", "Without spin–orbit coupling, the gap in r²SCAN+rVV10 of a compound of Pb, Bi or Po can be far wider than the real one, as it is in PbTe and Bi₂Te₃.", "With spin–orbit coupling a gap in r²SCAN+rVV10 is usually too narrow, unless the bands are inverted, so it needn't be nearer the real one than the gap without."], "caution": "Some of these results are doubtful; see the notes after them.", "structure": {"cell": {"a": 4.529, "b": 12.696, "c": 4.702}, "sites": [["Pb", "4c", 0, 0.1312, 0.25], ["Te", "4c", 0, 0.3682, 0.25]], "relaxed_in": "r²SCAN+rVV10", "starting_structure": "a calculated one from the Alexandria database"}, "values": {"r²SCAN_gap_without_the_coupling_eV": 0.88, "r²SCAN_gap_with_the_coupling_eV": 0.19, "valence_top_at": "near k = (0, 0.65, 0.39)", "conduction_bottom_at": "near k = (0.4, 1, 0)", "valence_spin_splitting_meV": 0, "valence_spin_splitting_coefficient_α_eV_Å": 0, "conduction_spin_splitting_meV": 0, "conduction_spin_splitting_coefficient_α_eV_Å": 0}, "measured": ["Measured on PbTe (rock salt, Fm-3m): band gap 0.32 eV (300 K).", "Measured on PbTe (Fm-3m): band gap 0.3 eV (298 K).", "Measured on PbTe (cubic, Fm-3m): band gap 0.31 eV (298 K)."], "ground_state": {"method": "r²SCAN+rVV10", "program": "dft", "energy_above_hull_meV_per_atom": 49, "magnetic_order": "none"}, "notes_on_the_results": {"notes": ["In so narrow a gap the coupling may have inverted the bands, which this calculation doesn't check.", "Without the coupling, neither edge is a threefold level that lies clear of the other bands, so no split-off energy is given.", "The remaining notes are on the crystal's structure and ground state.", "The crystal lies 49 meV per atom above another structure of this formula, a measured one (COD 9011358) in space group Fm-3m."]}, "run_times": {"this_property": ["r²SCAN single point, 2 runs (4 atoms): 5 s (75 k-points) and 9 s (270 k-points) on 4 vCPUs (AMD EPYC).", "r²SCAN single point with band energies, 4 runs (4 atoms, 200 k-points): from 7 s (bands at 25 k-points) to 12 s (bands at 71 k-points) on 4 vCPUs (AMD EPYC), summing to 41 s.", "r²SCAN+SOC single point with band energies (4 atoms, 120 k-points, with a search for the band edges over many further k-points): 6 s on 16 vCPUs (AMD EPYC).", "Together these used 5.3 vCPU-minutes."]}}